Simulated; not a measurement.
{"formula": "NbS3", "space_group": "P2_1/c", "property": "point defect", "of": {"defect": "N on S's site", "site": ["S", "4e", 0.1328, 0.0729, 0.9184]}, "method": {"name": "HSE06 supercell at one k-point, with the atoms held where r²SCAN+rVV10 left them after a search in PBEsol, and corrected for its size", "program": "VASP 6.6.1, with our DFT code for the band gap and the permittivities, and pydefect 0.10.1 for the correction"}, "notes": ["Only the nearest neighbours are listed, so longer bonds may be left out."], "caution": "Some of these results are doubtful; see the notes after them.", "structure": {"cell": {"a": 6.755, "b": 4.995, "c": 18.222, "beta": 90.07}, "sites": [["Nb", "4e", 0.0973, 0.1346, 0.1723], ["Nb", "4e", 0.3508, 0.6351, 0.3231], ["S", "4e", 0.1144, 0.6348, 0.2184], ["S", "4e", 0.1328, 0.0729, 0.9184], ["S", "4e", 0.1324, 0.6701, 0.9219], ["S", "4e", 0.3661, 0.135, 0.272], ["S", "4e", 0.3763, 0.1646, 0.5928], ["S", "4e", 0.3772, 0.5673, 0.5937]], "relaxed_in": "r²SCAN+rVV10", "starting_structure": "a calculated one from the Open Quantum Materials Database"}, "values": {"host_band_gap_eV": 1.1, "stable_charges": [1, 0, -1], "transition_levels": [{"charges": "+1/0", "above_valence_band_eV": 0.32, "below_conduction_band_eV": 0.78}, {"charges": "0/-1", "above_valence_band_eV": 0.88, "below_conduction_band_eV": 0.22}]}, "ground_state": {"method": "r²SCAN+rVV10", "program": "our DFT code", "energy_above_hull_meV_per_atom": 21, "magnetic_order": "none"}, "notes_on_the_results": {"notes": ["Charges from +1 to −1 were calculated, in a supercell of 128 atoms whose images lie 12.1 Å apart. There, at one mean-value k-point, away from Γ, VASP relaxed eleven defect structures with PBEsol, and then, with r²SCAN+rVV10, the best at each charge that the defect held. A relaxation stops, often at its first step in the second functional, once it is predicted to gain under 4 meV more in the first or 8 meV in the second, and that gain is counted. One that runs out of steps may have up to 50 meV left. The size correction (after Kumagai and Oba) uses a static permittivity of 6.5 to 13.2 by axis. Of three sites it is on the one that is lowest at a charge of −1, by 0.30 and 0.68 eV in PBEsol. Its other charges were started only there, and on another site its levels may differ. Of the six sites that S has, only three were calculated.", "VASP then ran HSE06 on three of the defect's structures and on the perfect cell, with the atoms held. Those are the states that were stable in r²SCAN or might become so, and the hybrid hasn't tested any other charge. The valence-band top is the perfect cell's highest level, moved by r²SCAN's step from its k-point to the true top, and the gap of 1.1 eV is HSE06's by our DFT code.", "As the Fermi level rises through the gap, the defect's charge goes from +1 to 0, then −1. (+1/0) lies 0.32 eV above the valence-band top and 0.78 eV below the conduction-band bottom. (0/−1) lies 0.88 eV above the valence-band top and 0.22 eV below the conduction-band bottom.", "Counting from the valence-band top, the study from r²SCAN+rVV10's energies, in the same gap, has (+1/0) at 0.47 eV; (0/−1) at 0.93 eV.", "At a charge of −1, it has 1 S at 1.69 Å, where S had 1 S at 2.01 Å, and lies 0.5 Å off the site. At a charge of 0, with one unpaired electron and 82% of the atoms' spin on two Nb, it has 1 S at 1.71 Å, where S had 1 S at 2.01 Å, and lies 0.6 Å off the site. At a charge of +1, it has 1 S at 1.72 Å, where S had 1 S at 2.01 Å, and lies 0.7 Å off the site.", "At a charge of −1, HSE06 leaves a force of 0.7 eV/Å, net of any in the perfect cell, on an atom, so that state might gain up to some tenths of an eV by relaxing.", "The remaining notes are on the crystal's structure and ground state.", "The crystal lies 21 meV per atom above another structure of this formula, one from the Materials Project in space group P2_1/m.", "In r²SCAN+rVV10, a gap as narrow as this crystal's is often half the real one, or less."], "on_the_method": {"known_error": "Only two deep acceptors' levels were checked, which were 0.06 and 0.13 eV deeper than measured."}}, "run_times": {"this_property": ["Our DFT code, r²SCAN single point (32 atoms, 16 k-points): 17 s on 4 vCPUs (AMD EPYC).", "Our DFT code, r²SCAN single point (32 atoms, 60 k-points): 17 s on 16 vCPUs (AMD EPYC).", "Our DFT code, r²SCAN single point with band energies, 3 runs (32 atoms, 40 k-points): from 16 s (bands at 9 k-points) to 35 s (bands at 97 k-points) on 16 vCPUs (AMD EPYC), summing to 74 s.", "Our DFT code, HSE06 single point with band energies (32 atoms, 24 k-points, bands at 2 k-points): 5.5 min on 32 vCPUs (AMD EPYC).", "Our DFT code, r²SCAN single point with band energies (32 atoms, 36 k-points, bands at 4 k-points): 10 s on 16 vCPUs (AMD EPYC).", "Our DFT code, r²SCAN DFPT Γ-point phonons, permittivity and Born charges with their ground state (32 atoms, 60 k-points, further k-points of its own for the field's response): 9.7 min on 16 vCPUs (AMD EPYC).", "pydefect, finite-size charge corrections, 12 runs: 2 to 4 s each on 4 vCPUs, summing to 32 s.", "Its runs, timed or not, include those on the perfect crystal, and the semilocal search for the defect's structures."]}}